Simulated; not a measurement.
{"formula": "YPt2Ge", "space_group": "Cmcm", "property": "orbital make-up of the electronic states", "method": {"name": "r²SCAN, with Löwdin's projections of the states", "program": "our DFT code", "known_error": "In our tests on 61 crystals, our DFT code and VASP agreed within 0.05 eV on a centre and 1 point on a share nine times in ten, but another choice of orbitals often changes a share by 10 to 60% of itself, and typically moves a centre by 0.1 eV, or by 0.3 for an early metal's d and 0.7 for a metal's p."}, "notes": ["Our DFT code projects the states on free atoms' orbitals, made orthogonal by Löwdin's method, and our own script averages over energy, so counts and shares are approximate.", "A shell's centre is the mean energy of the middle 80% of its filled states, over all its element's atoms, and its marks are the means around their 10% and 90% points. Its count includes its share of the bonds, so a formally empty shell has one too.", "Energies are from the Fermi level, and states are counted down to −12 eV, or −17 for Y 4d, Ge 4s and Ge 4p. A shell may have gaps between its marks, so its centre is a mean and needn't be a level. Weight in a distant band can pull a mark far out, and the centre too.", "Densities of states are of both spins, and are converged to about 5%, except beside narrow peaks and in dips. Those at the Fermi level are averaged over about 0.1 eV, so beside a steep edge they take in its tail.", "The rest of the states lies in shells that aren't named, such as most elements' outer s, or in no orbital, as between the atoms. Most metals' empty p shells aren't projected on, so their neighbours' counts and shares take in part of that weight.", "The d shell of Y is wide enough to take in part of the neighbours' states, so its weight in the filled states and at the Fermi level can be too high.", "These states are calculated without spin–orbit coupling, which would split Pt 5d."], "caution": "The crystal's structure or ground state is in some doubt; see the notes after the results.", "structure": {"cell": {"a": 3.918, "b": 10.278, "c": 7.16}, "sites": [["Y", "4c", 0, 0.0504, 0.25], ["Pt", "8f", 0, 0.3627, 0.051], ["Ge", "4c", 0, 0.7669, 0.25]], "relaxed_in": "r²SCAN", "starting_structure": "a calculated one from the Alexandria database"}, "values": {"filled_shells": {"Y 4d": {"electrons_per_atom": 2.1, "centre_eV": -2.99, "lower_mark_eV": -7.2, "upper_mark_eV": -0.6}, "Pt 5d": {"electrons_per_atom": 9.0, "centre_eV": -3.55, "lower_mark_eV": -5.4, "upper_mark_eV": -1.7}, "Ge 4s": {"electrons_per_atom": 1.4, "centre_eV": -9.54, "lower_mark_eV": -11.1, "upper_mark_eV": -2.4}, "Ge 4p": {"electrons_per_atom": 2.9, "centre_eV": -4.27, "lower_mark_eV": -6.7, "upper_mark_eV": -0.8}}, "states_at_the_fermi_level_per_eV_per_atom": 0.32, "mean_states_per_eV_per_atom_in_ranges_from_the_fermi_level": {"−1.5 to 0 eV": 0.46, "−0.3 to 0 eV": 0.3, "0 to 0.3 eV": 0.36, "0 to 1.5 eV": 0.38}, "shares_at_the_fermi_level_percent": {"Pt 5d": 30, "Ge 4p": 29, "Y 4d": 27, "Ge 4s": 2, "the rest": 13}, "states_at_the_fermi_level_per_eV_per_atom_of_its_element": {"Y 4d": 0.34, "Pt 5d": 0.19, "Ge 4s": 0.02, "Ge 4p": 0.37}}, "ground_state": {"method": "r²SCAN", "program": "our DFT code", "energy_above_hull_meV_per_atom": 9, "magnetic_order": "none"}, "notes_on_the_results": {"notes": ["Within 1.5 eV of the Fermi level the density of states, per eV and atom and averaged over about 0.1 eV, is highest (0.82) at the lower end of that range. Within 1.5 eV of the Fermi level it is lowest (0.28) at +0.45 eV.", "The remaining notes are on the crystal's structure and ground state.", "The crystal lies 9 meV per atom above another structure of this formula, one built by analogy with a form of YPd₂Ge, in space group Pnma."]}, "run_times": {"this_property": ["Our DFT code, r²SCAN single point with density of states (8 atoms, 500 k-points, 2,916-point k-mesh for the density of states): 25 s on 16 vCPUs (AMD EPYC)."]}}